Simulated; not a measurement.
{"formula": "KMnP4O12", "space_group": "C2/m", "property": "effective masses", "method": {"name": "r²SCAN+U without spin–orbit coupling or phonons, as the bare bands' conductivity masses, averaged over each edge's carriers at 300 K", "program": "The DFT code and BoltzTraP2 26.3.1"}, "notes": ["A carrier's mass is the harmonic mean over directions.", "The distance to the next band is the least at one k-point, among the states within 0.1 eV of the edge.", "The moments are held in their order, which a real crystal may have lost at 300 K. Another order, even of nearly the same energy, can halve or double a heavy mass.", "Values are capped at 50 mₑ. A heavier mass is only rough, and the interpolation's noise can make it far too light.", "These masses can depend strongly on the U, and with the same U two codes differed by a quarter in one of our tests. Real carriers in such a crystal may hop as small polarons, which are left out.", "The remaining notes are on the crystal's structure and ground state.", "In our tests on oxides, the gap in r²SCAN with a U missed measured ones by 0.5 eV on average, and was about as often too wide as too narrow.", "r²SCAN+U can choose the wrong magnetic order, or give one to a crystal that really has none."], "caution": "Some of these results are doubtful; see the notes after them.", "values": {"electron_mass_mₑ": "over 50", "electron_masses_by_direction_mₑ": {"at 13° from [10−1]": 33, "along b": "over 50", "at 29° from the normal to the ab plane": "over 50"}, "electron_density_of_states_mass_mₑ": 17, "effective_density_of_conduction_states_at_300_K_per_cm3": 1.7e+21, "distance_to_the_next_conduction_band_of_its_spin_eV": 0.0, "hole_mass_mₑ": "over 50", "hole_masses_by_direction_mₑ": {"at 13° from [10−1]": 46, "along b": "over 50", "at 29° from the normal to the ab plane": "over 50"}, "hole_density_of_states_mass_mₑ": 19, "effective_density_of_valence_states_at_300_K_per_cm3": 2e+21, "distance_to_the_next_valence_band_of_its_spin_eV": 0.0}, "structure": {"cell": {"a": 16.598, "b": 12.298, "c": 5.267, "beta": 101.58}, "sites": [["K", "4i", 0.0964, 0, 0.7293], ["Mn", "4e", 0.25, 0.25, 0], ["P", "8j", 0.0763, 0.2211, 0.1735], ["P", "8j", 0.1875, 0.3807, 0.4854], ["O", "4g", 0, 0.2843, 0], ["O", "4i", 0.3481, 0, 0.5778], ["O", "8j", 0.0499, 0.1224, 0.2896], ["O", "8j", 0.106, 0.3132, 0.3858], ["O", "8j", 0.14, 0.2075, 0.0058], ["O", "8j", 0.2093, 0.3714, 0.7757], ["O", "8j", 0.2476, 0.1447, 0.6639]], "relaxed_in": "r²SCAN+U (U = 1.7 eV on Mn)", "starting_structure": "a calculated one from the Materials Cloud three-dimensional crystals database, as copied in the data set Massive Atomic Diversity"}, "ground_state": {"method": "r²SCAN+U", "program": "dft", "energy_above_hull_meV_per_atom": 0, "magnetic_order": "antiferromagnetic"}, "notes_on_the_results": {"notes": ["Electrons: 32.6 mₑ at 13° from [10−1], 73 along b and 2200 at 29° from the normal to the ab plane, with a harmonic mean of 67. Their density-of-states mass, with all bands and valleys, is 16.7 mₑ. At the edge's own wavevector, the next band of its spin lies 0.04 eV higher. Among the states within 0.1 eV of the edge, that vertical distance falls to zero.", "Holes: 45.6 mₑ at 13° from [10−1], 180 along b and 2600 at 29° from the normal to the ab plane, with a harmonic mean of 110. Their density-of-states mass, with all bands and valleys, is 18.7 mₑ. At the edge's own wavevector, the next band of its spin lies 0.04 eV lower. Among the states within 0.1 eV of the edge, that vertical distance falls to zero.", "The gap of these bands, 1.97 eV, is well under HSE06's, 3.62, but HSE06 can overstate the gaps of such compounds, so either may be the nearer.", "The magnetic cell is twice as large as the crystal's primitive cell. That folds the bands, so the next band can be the same one, brought from another wavevector.", "The interpolation failed our checks on a uniform k-mesh of 48 points, so these masses are from one of 150, with any finer points near the band edges."], "on_the_method": {"known_error": "We have no test on magnets or on bands as narrow as its electrons' and holes', whose masses depend strongly on the functional and the U, and whose real carriers often hop as small polarons."}}, "run_times": {"this_property": ["r²SCAN+U single point with band energies, 13 runs (72 atoms, 45 k-points, spin-polarised): from 74 s (bands at 2 k-points) to 7.0 min (bands at 160 k-points) on 16 vCPUs (AMD EPYC), summing to 58 min.", "BoltzTraP2, band interpolation and Boltzmann transport, 2 runs (72 atoms, 14 bands): 3 s (17 irreducible k-points) and 3 s (121 irreducible k-points) on 4 vCPUs (AMD EPYC).", "Together these used 15 vCPU-hours."]}}